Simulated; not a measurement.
{"formula": "TiC", "space_group": "Fm-3m", "property": "the elastic constants, and the bulk, shear and Young's moduli", "method": {"name": "small strains, starting from the crystal as relaxed in PBEsol", "program": "our DFT code", "run_in": "PBEsol", "as_run": ["Our DFT code strained the relaxed crystal, in PBEsol."], "in_general": "The cell is strained slightly along each independent direction, its atoms are relaxed, and the elastic constants are read from the stresses, in the ground state's own method and magnetic order. The moduli are Hill's means for a dense polycrystal at 0 K. They say how a perfect crystal gives at first, and nothing of when it yields or breaks. Our DFT code, VASP or ABINIT gives the forces and stresses, and our own scripts fit the constants to them. Outside our DFT code they also relax the atoms, and they correct VASP's stress for its cutoff."}, "notes": ["Our DFT code strained the relaxed crystal, in PBEsol."], "values": {"bulk_modulus_in_GPa": 268, "shear_modulus_in_GPa": 190, "Young's_modulus_in_GPa": 461}, "structure": {"cell": {"a": 4.293}, "sites": [["Ti", "4a", 0, 0, 0], ["C", "4b", 0.5, 0.5, 0.5]], "relaxed_in": "PBEsol", "starting_structure": "a measured one from the Crystallography Open Database"}, "notes_on_the_results": {"notes": ["Elastic constants in GPa (atoms relaxed under strains of about 2%): C₁₁ = 559, C₁₂ = 123, C₄₄ = 174.", "A polycrystal, by Hill's mean: bulk modulus 268 GPa, shear modulus 190 GPa, Young's modulus 461 GPa, Poisson's ratio 0.21."]}, "run_times": {"this_calculation": ["Our DFT code, PBEsol relaxation in a fixed cell for the elastic constants, 2 runs (2 atoms, 27×27×27 k-mesh, 1 step): 2 s each on 16 vCPUs (AMD EPYC)."]}}